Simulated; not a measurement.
{"formula": "LaCuSe2", "space_group": "P2_1/c", "property": "self-trapping of a carrier as a small polaron", "of": {"carrier": "hole"}, "method": {"name": "r²SCAN supercell at one k-point, searched from several distortions in PBEsol, with the carrier's self-interaction avoided by taking its energy from an orbital of the distorted, neutral cell and its forces from a run with a twentieth of it", "program": "VASP 6.6.1, with our DFT code for the permittivities", "known_error": "In 34 cases in oxides and halides, of which only three were free holes, it agreed with measurement on whether a carrier traps itself."}, "notes": ["A starting distortion around a single atom was calculated for Cu and Se, and for no other element.", "The remaining notes are on the crystal's structure and ground state.", "r²SCAN puts Cu's and Ag's filled d levels too high, so such a compound's gap is typically 0.6 to 1.1 eV too narrow, and can close."], "structure": {"cell": {"a": 6.853, "b": 7.596, "c": 7.24, "beta": 97.26}, "sites": [["La", "4e", 0.191, 0.0503, 0.2999], ["Cu", "4e", 0.4314, 0.6571, 0.452], ["Se", "4e", 0.0901, 0.7249, 0.4985], ["Se", "4e", 0.4088, 0.1144, 0.7229]], "relaxed_in": "r²SCAN", "starting_structure": "a measured one from the Crystallography Open Database"}, "values": {"trapping_energy_eV": 0.0}, "ground_state": {"method": "r²SCAN", "program": "our DFT code", "energy_above_hull_meV_per_atom": 0, "magnetic_order": "none"}, "notes_on_the_results": {"notes": ["The supercell has 48 atoms, and its images lie 10.2 Å apart. In that cell, at one mean-value k-point, away from Γ, VASP relaxed six starting distortions with PBEsol, in which none bound the hole, and then the likeliest of them with r²SCAN. In r²SCAN, at that k-point, the undistorted cell's highest filled orbital is 52% on Cu, 40% on Se and 7% on La, counting only what lies within spheres about the atoms.", "No self-trapped hole was found. From the likeliest starting structure it spread too far to count as localised in both functionals, even when the forces that it exerts on the atoms were artificially increased. So the trapping energy is given as 0. A large polaron, wider than the cell, isn't ruled out."]}, "run_times": {"this_property": ["Our DFT code, r²SCAN single point (16 atoms, 36 k-points): 19 s on 4 vCPUs (AMD EPYC).", "Our DFT code, r²SCAN DFPT Γ-point phonons, permittivity and Born charges with their ground state (16 atoms, 60 k-points, further k-points of its own for the field's response): 4.2 min on 16 vCPUs (AMD EPYC)."]}}